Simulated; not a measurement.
{"material": "amorphous Sn₃₈In₃₆Ga₂₆ oxide", "nominal_atomic_percent": {"Ga": 9.67, "In": 13.38, "O": 62.83, "Sn": 14.13}, "how_its_cells_were_made": "The learned potential PET-MAD-S 1.6 cooled 6 melts of about 100 atoms (starting temperature 3600 to 4000 K) at 79 to 88 K/ps, with its pressure corrected to DFT's, to 45% of their starting temperature, and then to 300 K in a few ps. VASP, in r²SCAN+rVV10 without spin, then relaxed each glass's atoms and volume at 0 K. Springs kept the hot anions from pairing. So fast a quench leaves more disorder than a real glass has, and the composition may really crystallise or unmix.", "cell": "Number 4 of 6. One cell's values scatter about the glass's.", "atoms_in_the_cell": {"Ga": 10, "In": 14, "O": 64, "Sn": 14}, "structure": {"method": "A learned potential's quench, last relaxed in r²SCAN+rVV10 by our DFT code.", "cubic_cell_side_angstrom": 10.95, "positions_angstrom": {"Ga": [[7.06, 4.52, 10.81], [2.96, 3.32, 6.36], [5.24, 9.09, 4.44], [7.83, 7.91, 3.88], [0.92, 6.76, 10.26], [9.66, 1.49, 9.09], [10.75, 0.9, 1.2], [5.08, 8.41, 7.01], [8.94, 10.39, 5.58], [10.19, 9.52, 3.32]], "In": [[3.45, 8.98, 9.65], [1.2, 6.33, 7.07], [1.69, 3.68, 9.1], [2.99, 1.28, 0.1], [6.95, 6.02, 6.49], [3.65, 0.27, 7.36], [5.78, 2.91, 8.51], [1.64, 9.16, 1.18], [0.67, 0.99, 6.31], [8.56, 4.62, 3.06], [10.31, 9.01, 8.38], [5.76, 6.36, 2.04], [3.33, 4.18, 1.53], [8.69, 2.96, 6.11]], "O": [[8.91, 8.78, 10.05], [1.18, 9.47, 3.2], [9.92, 10.21, 1.63], [6.68, 2.67, 10.37], [5.48, 10.02, 6.04], [6.21, 9.0, 8.4], [6.65, 7.79, 5.37], [4.97, 6.57, 7.03], [2.78, 2.18, 2.24], [3.81, 3.9, 7.99], [1.38, 0.22, 0.77], [10.39, 4.87, 4.14], [2.37, 6.16, 8.9], [4.84, 7.33, 9.87], [9.9, 5.37, 1.63], [1.41, 7.01, 4.38], [3.69, 8.04, 4.84], [6.04, 8.51, 2.83], [2.1, 2.04, 7.46], [5.52, 0.99, 7.93], [5.4, 2.14, 3.24], [0.85, 4.95, 10.68], [9.75, 7.69, 3.43], [10.78, 2.58, 2.03], [8.85, 5.16, 6.36], [1.35, 8.59, 10.0], [7.18, 0.35, 1.67], [8.63, 9.35, 7.05], [0.35, 4.51, 7.65], [10.71, 10.36, 5.07], [8.05, 3.48, 1.38], [7.72, 3.2, 4.27], [4.87, 0.93, 0.81], [8.87, 4.69, 10.13], [9.37, 1.19, 0.05], [5.98, 4.86, 9.26], [7.96, 0.88, 6.17], [0.82, 8.33, 6.7], [3.73, 6.27, 2.24], [8.04, 0.34, 9.19], [10.63, 6.86, 8.74], [1.8, 4.76, 2.96], [3.14, 3.31, 10.59], [3.45, 9.05, 7.55], [9.0, 2.96, 8.13], [7.34, 6.2, 3.37], [4.35, 2.17, 5.63], [8.35, 9.71, 3.98], [5.49, 4.22, 1.35], [7.05, 6.37, 0.4], [0.14, 2.53, 10.01], [6.49, 3.8, 6.64], [4.39, 10.47, 3.38], [3.19, 0.1, 9.38], [10.67, 0.22, 8.06], [3.71, 9.26, 0.81], [6.6, 9.27, 0.17], [7.83, 6.59, 8.36], [4.93, 5.01, 4.33], [2.5, 5.08, 5.86], [2.07, 2.46, 4.78], [0.96, 7.22, 1.23], [2.51, 10.87, 5.49], [10.43, 2.26, 5.15]], "Sn": [[4.31, 5.76, 8.74], [9.43, 5.17, 8.29], [5.82, 3.31, 4.81], [5.39, 10.08, 1.57], [7.04, 10.66, 7.59], [3.57, 1.3, 3.86], [6.36, 2.22, 1.37], [1.79, 8.98, 5.06], [10.21, 3.84, 0.39], [0.22, 6.34, 2.86], [3.22, 6.05, 4.22], [7.02, 7.72, 9.82], [8.29, 10.44, 0.14], [0.59, 3.28, 3.78]]}}, "density": {"method": "The volume that VASP's r²SCAN+rVV10 gave after the learned potential's quench.", "known_error": "It was 4% from the measured density (root mean square) in 45 oxide glasses and dense films.", "g_per_cm3": 6.31}, "thermal_conductivity": {"method": "Calculated by the harmonic theory of Allen and Feldman, in r²SCAN+rVV10 without spin, by our plane-wave PAW DFT code. That relaxed the cell's atoms again at its volume, to 0.003 eV/Å, and found its force constants by perturbation theory, at 500 eV and Γ. They were interpolated to 4×4×4 wavevectors, with the long-ranged forces of the Born charges. A mode's diffusivity sums its couplings to the others by the heat flux, and we gave that sum's delta function a Gaussian's standard deviation of 1 meV, which is four spacings of the lower half of the modes. The modes have Bose–Einstein statistics, and the structure is frozen at every temperature. Anharmonicity, the long free paths of sound waves, any electrons' heat and a film's interfaces are left out.", "known_error": "It usually reads low, and it failed its check on films. For about 55 bulk oxide glasses at room temperature, it gave a median 0.8 of the measured value, and 0.65 to 1.1 for eight in ten. About a quarter of those were measured as diffusivities, which we multiplied by our own heat capacities. For 19 oxide and nitride films the median was 0.8 too, but that range was 0.5 to 1.6, and it predicted the changes between one laboratory's films no better than assuming none. In–Zn and In–Ga–Zn oxides read 0.45 to 0.75, and no oxide of Hf or Zr could be checked. Other temperatures are nearly unchecked, and the cold values can be much lower still, as Si₃N₄'s was at 100 K.", "at_300_k_w_per_m_k": 0.792, "along_x_y_and_z_at_300_k_w_per_m_k": [0.757, 0.854, 0.766], "by_temperature_w_per_m_k": {"100 K": 0.427, "150 K": 0.568, "200 K": 0.669, "250 K": 0.741, "300 K": 0.792, "400 K": 0.855, "500 K": 0.89, "600 K": 0.91}}, "dielectric_response": {"method": "Perturbation theory in r²SCAN+rVV10 by our DFT code, on a shifted 2×2×2 mesh, with the ions' part from the harmonic modes at Γ. One soft mode can dominate that part in a cell.", "known_error": "These weren't themselves checked against measurements. In 356 oxide cells both constants were a median 2% above those of a method in VASP, whose static constant erred by about 25% against measured oxides. That one was 1.6 to 1.8 times too high for five of nine films with much La or Zr, and only 0.4 to 0.6 of the four highest measured constants, those of Nb₂O₅, SrTa₂O₆, LaLuO₃ and a bismuth borate.", "electronic_dielectric_constant": 4.17, "static_dielectric_constant": 13.7, "mean_born_charges_e": {"Ga": 2.99, "In": 3.27, "O": -2.07, "Sn": 4.06}}, "run_times": ["r²SCAN+rVV10 relaxation, perturbation theory with a field and Allen–Feldman sums in our DFT code (102 atoms): 663 s on 16 vCPUs (AMD EPYC)."]}